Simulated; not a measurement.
{"formula": "Na3NpSn2Te6", "space_group": "C2/m", "property": "Bader charges", "method": {"name": "r²SCAN+rVV10, with Bader's analysis of the density", "program": "our DFT code", "known_error": "In our tests on over 100 crystals, our DFT code's and VASP's mean charges of an element differed by 0.01 e in the median, and by about 0.3 e at most, in perchlorates, where our DFT code's match a calculation with all the electrons."}, "notes": ["A Bader charge is not an oxidation state: in a salt it's usually smaller, and in an alloy it also counts how the atoms share the space.", "Our own script averages the atoms' charges, and gives any maximum of the density on a bond between two like atoms of a non-metal or metalloid to those atoms.", "Electrons between the atoms, as in an electride, count as an atom's unless the density has a maximum there.", "The values leave out spin–orbit coupling.", "The remaining notes are on the crystal's structure and ground state.", "A partly filled 5f shell has several states in r²SCAN, and a calculation can end in one that is up to 0.1 eV per atom above the lowest, with another gap and another ranking of the magnetic orders. In our tests, r²SCAN's volumes for metals with moments on uranium, plutonium or americium ran from 6% too small to 15% too large.", "The ground state's moments on neptunium are the spins alone, without the orbital moments that spin–orbit coupling brings. The real moments on neptunium, and their order, may be quite different, and in many such metals they vanish.", "DFT can miss strong correlation in the 5f bands of neptunium, so the real states at the Fermi level may be quite different.", "r²SCAN+rVV10 can give a metal moments that are too large, or that the real one lacks, and can choose the wrong order."], "values": {"mean_charges_e": {"Na": 0.85, "Np": 1.69, "Sn": 0.79, "Te": -0.97}, "mean_basin_volumes_Å3": {"Na": 10.2, "Np": 22.4, "Sn": 24.2, "Te": 46.0}}, "structure": {"cell": {"a": 7.723, "b": 13.339, "c": 7.767, "beta": 109.27}, "sites": [["Na", "2a", 0, 0, 0], ["Na", "4g", 0, 0.3281, 0], ["Np", "2d", 0, 0.5, 0.5], ["Sn", "4h", 0, 0.1654, 0.5], ["Te", "4i", 0.2521, 0, 0.7357], ["Te", "8j", 0.2411, 0.3363, 0.734]], "relaxed_in": "r²SCAN+rVV10", "starting_structure": "a calculated one from the Alexandria database"}, "ground_state": {"method": "r²SCAN+rVV10", "program": "our DFT code", "energy_above_hull_meV_per_atom": 22, "magnetic_order": "antiferromagnetic"}, "run_times": {"this_property": ["Our DFT code, r²SCAN+rVV10 single point with Bader charges (24 atoms, 147 k-points, spin-polarised): 2.4 min on 16 vCPUs (AMD EPYC)."]}}